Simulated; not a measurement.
{"formula": "CaTe", "space_group": "Fm-3m", "property": "surface energy and band edges", "of": {"face": "(1 1 0)", "termination": "CaTe, with CaTe at 2.24 Å beneath it as cut"}, "method": {"name": "r²SCAN+rVV10 on a slab, with HSE06 for the band edges that are marked so", "program": "dft", "known_error": "In our tests on ten faces, ionisation energies were on average 0.4 eV off in HSE06 and 0.8 in r²SCAN, and up to 1.1 and 1.7 too low (MgO), and seven faces' affinities 0.3 and 0.4 eV off on average, and up to 0.9 and 1.2; the surface energy is untested."}, "notes": ["The band edges are the crystal's own, and leave out the face's states in the gap.", "The cut breaks 14.0 Ca–Te (3.17 Å) bonds per nm², for the two new faces together.", "The slab is bare and stoichiometric. A learned potential (PET-OMat) chose its cut and starting positions, from which r²SCAN+rVV10 relaxed it, with its middle held. A reconstruction may have been missed.", "The remaining notes are on the crystal's structure and ground state.", "The gap in r²SCAN+rVV10 is typically 20 to 30% too narrow, by our tests.", "With spin–orbit coupling a gap in r²SCAN+rVV10 is usually too narrow, so it needn't be nearer the real one than the gap without."], "caution": "The crystal's structure or ground state is in some doubt; see the notes after the results.", "structure": {"cell": {"a": 6.347}, "sites": [["Ca", "4a", 0, 0, 0], ["Te", "4b", 0.5, 0.5, 0.5]], "relaxed_in": "r²SCAN+rVV10", "starting_structure": "a measured one from the Crystallography Open Database", "slab": {"atoms": 20, "thickness_A": 22.4, "surface_cell": {"a": 4.49, "b": 6.35, "gamma": 90.0}}}, "values": {"surface_energy_J_per_m2": 0.81, "ionisation_energy_eV": 4.82, "electron_affinity_eV": 2.95, "ionisation_energy_hse06_eV": 5.0, "electron_affinity_hse06_eV": 2.72, "gap_at_face_eV": 1.58, "filled_surface_states_above_valence_top_eV": 0.3, "tensile_surface_stress_averaged_over_directions_N_per_m": 0.6, "outer_atoms_move_out_from_slab_middle_A": {"Ca": -0.22, "Te": 0.09}}, "measured": ["Measured on CaTe (Fm-3m): electron affinity 3.53 eV (temperature dependence of conductivity and thermionic emission)."], "ground_state": {"method": "r²SCAN+rVV10", "program": "dft", "energy_above_hull_meV_per_atom": 0, "magnetic_order": "none"}, "notes_on_the_results": {"notes": ["The values leave out spin–orbit coupling, which takes the crystal's gap from 1.88 to 1.60 eV, and can move both band edges.", "Another cut of this face gives 0.67 J/m².", "The remaining notes are on the crystal's structure and ground state.", "Learned potentials relaxed some other structures of this formula and put them higher, and DFT didn't calculate them, so one may still be lower."]}, "run_times": {"this_property": ["The learned potential PET-OMat, first guess at the structure, which DFT may not use (2 atoms): 15 s on 4 vCPUs (AMD EPYC).", "The learned potential PET-OMat, screening and relaxations of candidate slabs, 3 runs (at most 128 atoms): from 20 s (1 face) to 44 s (8 faces) on 16 vCPUs, summing to 89 s.", "r²SCAN+rVV10 relaxation in a fixed cell (10 atoms, 16 k-points, cell with vacuum, 4 steps): 21 s on 4 vCPUs (Intel Xeon Platinum 8124M).", "r²SCAN+rVV10 single point, 2 runs: 3 s (2 atoms, 200 k-points) and 13 s (10 atoms, 25 k-points, cell with vacuum) on 4 vCPUs.", "r²SCAN+rVV10 relaxation in a fixed cell (14 atoms, 16 k-points, cell with vacuum, 3 steps): 19 s on 4 vCPUs (Intel Xeon).", "r²SCAN+rVV10 relaxation in a fixed cell, 8 runs (cell with vacuum): from 5 s (14 atoms, 12 k-points, 4 steps) to 57 s (60 atoms, 6 k-points, 5 steps) on 16 vCPUs (AMD EPYC), summing to 3.1 min.", "r²SCAN+rVV10 single point, 11 runs: from 8 s (2 atoms, 220 k-points) to 85 s (20 atoms, 20 k-points, cell with vacuum) on 4 vCPUs (Intel Xeon), summing to 4.8 min.", "r²SCAN+rVV10 single point, 7 runs (cell with vacuum): from 12 s (22 atoms, 16 k-points) to 2.1 min (60 atoms, 8 k-points) on 16 vCPUs, summing to 4.1 min.", "r²SCAN+rVV10 single point with band energies, 5 runs (cell with vacuum): from 8 s (14 atoms, 25 k-points, bands at 23 k-points) to 4.0 min (60 atoms, 8 k-points, bands at 14 k-points) on 16 vCPUs, summing to 5.7 min.", "r²SCAN+rVV10 single point with band energies (2 atoms, 5×5×5 k-mesh, bands at 1 k-point): 4 s on 4 vCPUs (Intel Xeon).", "HSE06 single point with band energies (2 atoms, 5×5×5 k-mesh, bands at 1 k-point): 12 s on 16 vCPUs (Intel Xeon).", "HSE06 single point, 5 runs (cell with vacuum): from 5 s (10 atoms, 9 k-points) to 49 s (22 atoms, 4 k-points) on 16 vCPUs, summing to 2.8 min.", "Together these used 5.0 vCPU-hours.", "These runs were for 5 cuts of its faces together."]}}